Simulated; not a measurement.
{"material": "amorphous SiO₂/largely crystalline HfO₂ with an oxide layer of 50% Ba and 50% Sr", "family": "dipole layers between amorphous silica and largely crystalline hafnia", "design": {"dopant": "Ba", "codopant": "Sr", "share": 50}, "added_cations_1e14_per_cm2": {"Ba": 3.63, "Sr": 3.63}, "method": "Learned potentials made this structure. NEP89 quenched the two films, and PET-MAD relaxed them, and then, with every mass set to 25 u, melted the middle of the stack at 5000 K, held it at 3200 K for 4.5 ps, cooled it to 1400 K in 9 ps and then to 100 K, and relaxed it. r²SCAN in our DFT code at 500 eV (PAW, Γ point, dipole correction) then relaxed it for up to 12 steps, towards 0.12 eV/Å. Atoms tagged 0 stayed where the potentials put them, and those tagged 2 moved as one body. The undoped stacks' and crystalline oxides' values were calculated beforehand in our DFT code, with the same PAW files. A threshold shift is the vacuum step of a blank, which is the same stack with a layer of HfO₂, less this stack's.", "check_against_measurements": {"summary": "This method missed its check against measured shifts twice. At first, against the stack with no layer, only three of La, Al, Y, Mg and Sc had the right sign, where four were asked. The blank was brought in after that, and Ti, Ta, Sr and three lanthanides were tried, the last with Y standing in for them in the melt. Differences between layers were then 0.32 V off (root mean square), where 0.25 was allowed and predicting no change gives 0.44. Against the blank, ten of the 11 shifts were too negative, and two of the three measured as positive weren't reproduced. The most negative shift was about twice the largest reported for it, and for the four new elements with negative measured shifts, differences were no better than predicting none. So the check supports a large change's direction, and not its size. Most measured doses are unknown, and two values are inferred from abstracts. The other elements, and the gap, thickness and energy, are unchecked.", "properties": {"threshold shift": {"bar": "missed, with differences between layers 0.32 V off, where 0.25 was allowed and predicting no change gives 0.44, and two of three measured positive shifts not reproduced", "least_change_taken_as_resolved": "0.75 V"}}}, "limits": "There is no silicon channel, gate metal or fixed charge, and the layer was put at the interface by hand. The potentials have no explicit long-range electrostatics. PET-MAD's energies favour large dipoles more than r²SCAN's do, so it probably exaggerates differences between layers. The slab's free faces can set its gap. The melt's height is fixed by an assumed volume for each oxide, which the added thickness mostly repeats.", "zero_of_the_shifts": "The blank only adds HfO₂ to HfO₂, which should shift nothing, yet its vacuum step lies 0.26 ± 0.05 V from that of the stack with no layer, for an unknown cause. So the zero of these shifts is unsure by about that much, and those from the blank were mostly more negative than the measured ones.", "cells": 127, "threshold_shift_V": {"mean": -1.174, "standard_error": 0.09}, "added_thickness_angstrom": {"mean": 2.81, "standard_error": 0.025}, "slab_gap_r2SCAN_plus_HSE06_opening_eV": {"mean": 4.634, "standard_error": 0.051}, "energy_per_cation_from_crystalline_oxide_eV": {"mean": -1.276, "standard_error": 0.031}, "single_cells_shifts_V": [-0.54, -0.73, -1.62, -0.3, -0.92, -1.53, -1.68, -1.71, -0.34, -4.36, -1.85, -2.43, -0.92, -1.27, -1.42, -1.77, -1.83, -1.47, 0.16, 0.27, -3.6, -0.81, -0.69, -2.45, -3.06, -0.19, -1.59, -0.94, -2.07, 0.19, -0.18, -1.43, -1.31, -0.44, -2.09, -1.76, -0.71, -0.83, -0.91, -3.4, 1.48, -0.12, -0.78, -1.36, -0.83, -0.45, -0.47, -1.57, -0.14, -2.2, -0.86, -1.79, -1.0, 0.32, -1.83, -2.12, -1.56, -2.25, -2.1, -0.67, -0.48, -1.32, -0.82, -1.65, -3.47, -0.37, -1.82, -1.97, -2.36, -0.02, -0.85, -1.25, -0.41, -0.54, -3.41, -0.49, -0.88, -1.12, -2.19, -1.13, -1.32, -0.34, -0.01, -2.8, -0.1, -1.18, 0.43, -1.97, 0.8, -0.47, -1.71, 2.01, -0.81, -0.97, -0.11, -2.11, -1.31, -1.83, -1.62, -1.18, -1.82, -0.61, -0.54, 0.45, -1.31, -1.9, -1.18, -2.32, -2.01, -1.1, -0.35, -0.69, -1.46, -0.53, -0.18, -2.13, -1.85, -1.23, -3.2, -0.83, -1.08, 1.37, -1.11, -2.01, -0.83, -0.82, -1.83], "report": "Means over 127 cells, each ± its standard error. Learned potentials melted, quenched and relaxed them, and r²SCAN relaxed their middles further.\nLeft out: 1 because an atom of the melt reached an outer face.\nThreshold shift from the blank: −1.17 ± 0.09 V. Single cells scatter by 1.01 V, with quartiles of −1.83, −1.13 and −0.54 V.\nThat is a dipole of −0.43 ± 0.03 D for each added cation, counted positive where the hafnia's side is positive.\nFrom the stack with no layer, the shift would be −0.91 ± 0.10 V. The check against measurements didn't settle which zero is better.\nFormal ionic charges on the same atoms, with no electronic screening, would give −0.97 ± 0.33 V from the blank.\nIn 4 of the cells, HSE06 at fixed atoms moves the shift by +0.01 ± 0.02 V. That isn't included.\nNo measured shift was compared for Ba.\nMeasured with Sr alone, in other stacks: the most negative of five caps of unknown dose (Kirsch et al., Applied Physics Letters, 2008), whose shifts were 0.25 to 0.6 V in size (Sivasubramani et al., VLSI Symposium 2007).\nBa: effective coordination number 5.3, with Ba–O bonds of 2.69 Å. Of its oxygens, 58% also bind Si and 50% Hf. Its depths have a standard deviation of 2.0 Å.\nSr: effective coordination number 5.2, with Sr–O bonds of 2.51 Å. Of its oxygens, 52% also bind Si and 55% Hf. Its depths have a standard deviation of 2.2 Å.\nAgainst the stack with no layer, Si–O–Si bridges change by −1.4 ± 0.2 a cell, and oxygens on just one Si by +3.0 ± 0.4. Against the blank, whose HfO₂ itself opens about two bridges, they change by +0.6 ± 0.2 and −1.1 ± 0.3.\nThickness added to the stack with no layer: +2.81 ± 0.02 Å. The melt was held 2.86 Å taller, by an assumed 39.3 Å³ for each added cation with its oxygen, so this thickness mostly repeats an input.\nGap of the whole slab: 4.63 ± 0.05 eV, against 5.09 in the blank. It is r²SCAN's mean of 3.62 eV, plus the 1.01 eV that HSE06 adds in 4 of the cells.\nIn r²SCAN the highest filled state lies 94% on O, with 28% in the two unmelted outer layers. In r²SCAN the lowest empty state lies 56% on O, 22% on Hf, 12% on Si, 5% on Ba, with 50% in the two unmelted outer layers. A state's shares are as our DFT code divides it among the atoms, and another division would give other shares.\nEnergy to take in a cation from BaO (space group 225, relaxed in r²SCAN in VASP) and SrO (space group 225, relaxed in r²SCAN in VASP): −1.28 ± 0.03 eV. It includes what the fast quench leaves in the glass.\nr²SCAN's root mean square force on the melted atoms was 0.27 eV/Å before it relaxed them. The largest force left in a cell has a median of 0.10 eV/Å, and is at most 0.91.", "run_times": ["melt and quench of 2 cells with the learned potential PET-MAD, 64 runs (160 atoms): 2,020 to 5,320 s each on 4 vCPUs (AMD EPYC, Intel Xeon).", "r²SCAN relaxation in our DFT code, 127 runs (160 atoms): 115 to 1,219 s each on 16 vCPUs (AMD EPYC, Intel Xeon).", "HSE06 single point in our DFT code, 4 runs (160 atoms): 393 to 486 s each on 16 vCPUs (AMD EPYC)."]}